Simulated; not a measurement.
{"formula": "Sm3Mn4Sn4", "space_group": "Immm", "property": "plasma frequency and Fermi velocity", "method": {"name": "r²SCAN", "program": "Our DFT code and BoltzTraP2 26.3.1", "known_error": "In our tests on 28 metals, its plasma frequencies missed the measured ones by 13% in the median and were mostly too high, most of all in the magnets Fe and FeSn, at 1.7 and 2.6 times the measured."}, "notes": ["BoltzTraP2 interpolated the bands from 408 irreducible k-points. The sums over the Fermi surface are at 300 K, without spin–orbit coupling. The plasma frequency is Drude's, unscreened. All electrons are taken to have one mean free path λ, which isn't calculated. Correlations that make electrons heavier are left out.", "These are the figures of the magnetic order that is given, and can change much with that order.", "The remaining notes are on the crystal's structure and ground state.", "Sm is calculated as trivalent, with its 4f electrons held in the core, so their moment and levels are left out. Its PAW file is pslibrary's, regenerated with an added f projector that was set by agreement with VASP.", "The ground state's values with spin–orbit coupling are our DFT code's without it, plus the changes that VASP finds in r²SCAN, since our DFT code can't add it with our PAW files that hold 4f electrons in the core.", "r²SCAN can give a metal moments that are too large, or that the real one lacks, and can choose the wrong order.", "r²SCAN's large moments on Mn made several metals' volumes over 5% too large in our tests."], "values": {"plasma_frequency_eV": 1.77, "rms_fermi_velocity_1e5_m_per_s": 2.22, "resistivity_times_mean_free_path_1e-16_ohm_m2": 38.4, "lowest_plasma_frequency_eV": 1.59, "highest_plasma_frequency_eV": 1.86, "resistivity_times_mean_free_path_along_best_axis_1e-16_ohm_m2": 35.1, "resistivity_times_mean_free_path_along_worst_axis_1e-16_ohm_m2": 43.0}, "structure": {"cell": {"a": 4.566, "b": 7.484, "c": 14.919}, "sites": [["Sm", "2a", 0, 0, 0], ["Sm", "4j", 0.5, 0, 0.3746], ["Mn", "8l", 0, 0.3122, 0.3254], ["Sn", "4h", 0, 0.1972, 0.5], ["Sn", "4i", 0, 0, 0.2179]], "relaxed_in": "r²SCAN", "starting_structure": "a calculated one from the Materials Project"}, "ground_state": {"method": "r²SCAN", "program": "our DFT code", "energy_above_hull_meV_per_atom": 0, "magnetic_order_without_4f_moments": "antiferromagnetic"}, "notes_on_the_results": {"notes": ["The plasma frequency is 1.86 eV along b, 1.84 along c and 1.59 along a, with a root mean square of 1.77. On their own k-mesh, these sums have 0.56 states per eV and atom at the Fermi level.", "The resistivity times λ is 35.1 × 10⁻¹⁶ Ω m² along b, 38.1 along c and 43.0 along a, with a harmonic mean of 38.4."]}, "run_times": {"this_property": ["Our DFT code, r²SCAN single point with band energies, 5 runs (11 atoms, 432 k-points, spin-polarised): from 58 s (bands at 65 k-points) to 2.1 min (bands at 320 k-points) on 16 vCPUs (AMD EPYC), summing to 7.8 min.", "BoltzTraP2, band interpolation and Boltzmann transport, 3 runs (11 atoms, 10 bands): from 3 s (65 irreducible k-points) to 3 s (408 irreducible k-points) on 4 vCPUs (Intel Xeon), summing to 9 s.", "Together these used 2.1 vCPU-hours."]}}